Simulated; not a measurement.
{"property": "how strain changes a hop's barrier", "host": "rhombohedral LaAlO3", "formula": "LaAlO3", "defect": "an interstitial In", "symbol": "In_i", "method": "Plane-wave PAW DFT, in a supercell of 160 sites with one k-point away from Γ, Gaussian smearing of 0.01 eV and no symmetry, at 0 K and without vibrations, dispersion or spin–orbit coupling. The starts are the lowest form and the highest saddle of the lowest path for long-range travel that a search with elastic bands had found in r²SCAN, without strain and with an older build. r²SCAN relaxed the atoms to 0.005 eV/Å without strain, and to 0.01 at each strain of the series. The saddle, to twice those forces, came from a minimum-mode search that tested its curvature and order once but not its ends, and was mostly followed by relaxations across that mode and our own Newton steps along it. HSE06 and PBEsol each moved the atoms again, without strain. Each method has its own lattice and elastic constants, and its cutoff's middle is 570 eV in r²SCAN, 510 eV in HSE06 and 510 eV in PBEsol. Each relaxed cell was searched for lower electronic states. A strained one starts from the unstrained structure and magnetic order, so another form may come lower under strain. Dipoles come from the stress less the perfect supercell's, averaged over the defect's own symmetry. Charged formation energies have Kumagai and Oba's correction, with r²SCAN's static permittivity and its slope in the strain. Their dipoles take the band edge's own slope, in place of the program's estimated offset. A barrier is a plain difference of energies.", "known_error": "This kind missed its check against measurements. The main methods missed five measured migration volumes, all small, by 93% of their mean size on average. Only one was in a host with a gap, germanium, where r²SCAN has the right sign but over twice the size. No saddle's anisotropy was checked. A migration volume can depend on the supercell's size, mostly in oxides and Ge. In r²SCAN a larger supercell changed 13 of 77 migration volumes by over 10% and 0.5 Å³, with a median of 19% among those. Ten of them were among the 32 in oxides, and two among the five in Ge.", "definitions": "Strain and stress are positive in tension. The conventional cell's a lies along x and its b in the plane of x and y, and tensors are listed as xx, yy, zz, yz, xz and xy. The elastic dipole is minus the formation energy's slope in the strain, with the atoms' chemical potentials fixed. The relaxation volume is that energy's slope in the pressure, where 1 Å³ is 6.24 meV/GPa. It's the crystal's change of volume at a fixed number of sites. An atom's listed neighbours are only its nearest, and may leave out bonds that are over about a tenth longer. A charged defect's values depend on where its electrons go, and have the Fermi level tied to the valence band's top unless they name the conduction band. Where a strain splits either edge, dipoles and slopes take its mean. The barrier is the saddle's energy over the lowest form's, which needn't lie beside it, and leaves out the defect's formation. The migration dipole is the saddle's less the mean over the lowest form's orientations, and a positive migration volume means that pressure raises the barrier. Under biaxial strain the crystal is a film on the named plane with a free face, and under uniaxial stress a bar along the named direction with free sides, both by linear elasticity. Slopes are for the printed orientation under each equivalent plane or direction. The series takes at each sign the one that lowers the energy most, as if the defect could turn, and does so for the form and the saddle separately, so it gives the easiest copy of this hop, which needn't be enough for long-range travel. The barrier's slopes hold only while a strain splits the lowest form's orientations by less than kT.", "notes": ["This host's stress is far from linear in a strain of 1%, so its elastic constants, and the volumes and slopes that rest on them, are rough.", "In the search its energy depended noticeably on the supercell's size.", "Another path's top lay within 0.15 eV of this saddle, and could come lower under strain.", "This charge needn't be the stable one at a given Fermi level.", "Without strain, one such path runs only within one plane, or any equivalent one, and the search found none as low that spreads further.", "The series has no value for the lowest form at a biaxial strain of -2% and a uniaxial strain of -1%, since the whole supercell distorted, so the strained host may not be stable around it.", "In r²SCAN even the far atoms around the saddle moved by a mean 0.20 Å, so its dipole probably depends on the supercell.", "The series has no value for the saddle at a biaxial strain of -2%, since its run didn't finish.", "The series has no value for the saddle at a uniaxial strain of -1% and a uniaxial strain of +1%, since the whole supercell distorted, so the strained host may not be stable around it."], "host_crystal": {"space_group": "R-3c", "a_b_c_Å": {"r²SCAN": [5.369, 5.369, 13.111], "HSE06": [5.359, 5.359, 13.07], "PBEsol": [5.354, 5.354, 13.05]}, "volume_per_atom_Å3": {"r²SCAN": 10.91, "HSE06": 10.83, "PBEsol": 10.8}, "bulk_modulus_GPa": {"r²SCAN": 200, "HSE06": 200, "PBEsol": 195}, "elastic_constants_in_r²SCAN_GPa": {"C11": 335, "C12": 164, "C13": 95, "C14": 47, "C24": -47, "C33": 427, "C44": 114, "C56": 47, "C66": 86}, "band_gap_eV": {"r²SCAN": 4.39, "HSE06": 5.46, "PBEsol": 3.94}, "gap_under_pressure_meV_per_GPa": {"r²SCAN": -5.9, "HSE06": -9.1, "PBEsol": -7.3}}, "lowest_form": {"charge": 1, "net_spin_μB": 0, "structure_in_r²SCAN": {"point_group_within_0.1_Å": "1", "in_words": "One In lies between the sites, with 4 O at 2.14 to 2.17 Å, 1 La at 2.54 Å, 4 Al at 2.79 to 2.82 Å and 1 La at 2.81 Å. One La has 4 O at 2.27 to 2.28 Å, 1 In at 2.54 Å, 4 O at 2.71 to 2.97 Å, 4 Al at 2.92 to 2.94 Å and 1 La at 2.96 Å, and lies 1.13 Å from a site of La, which in the perfect crystal has 12 neighbours at a mean 2.68 Å. The host's other largest moves are La by 0.43 Å, O by 0.38 Å, O by 0.37 Å and La by 0.31 Å.", "nearest_atoms_Å": ["La -0.90 0.52 -0.73", "In 0.90 -0.52 0.73", "O 2.88 -0.04 0.04", "O 1.47 0.76 2.35", "O 1.32 -2.47 -0.11", "O -0.15 -1.63 2.27", "O -3.01 0.01 -0.03", "O -0.22 1.77 -2.51", "O -1.52 -0.86 -2.44", "O -1.66 2.60 -0.17", "O 1.11 2.22 -0.10", "Al 2.65 1.64 1.04", "Al -0.11 0.04 3.28", "Al 2.65 -1.56 -1.20", "La 2.86 -1.72 2.35", "Al -0.11 -3.13 1.04", "O -1.36 0.93 2.02", "O 1.25 -0.58 -2.23", "Al -0.09 3.28 -1.22", "Al -0.10 0.03 -3.50"]}, "Bader_charges_and_volumes_in_r²SCAN": "In +1.06 e and 13.3 Å³; La +1.66 e and 15.7 Å³; the perfect host's Al +2.60 e and 3.0 Å³; the perfect host's La +2.14 e and 16.6 Å³; the perfect host's O -1.58 e and 11.6 Å³", "elastic_dipole_eV": {"r²SCAN": [39.1, 36.4, 43.7, -4.6, 8.0, -3.2], "HSE06": [37.8, 36.9, 44.9, -5.0, 8.4, -2.7], "PBEsol": [35.6, 35.2, 43.7, -3.6, 6.9, -0.9]}, "relaxation_volume_Å3": {"r²SCAN": 31.7, "HSE06": 31.8, "PBEsol": 31.2}, "relaxation_volume_with_the_Fermi_level_at_the_conduction_band_Å3": {"r²SCAN": 30.8, "HSE06": 30.4, "PBEsol": 30.0}}, "saddle": {"charge": 1, "net_spin_μB": 0, "structure_in_r²SCAN": {"point_group_within_0.1_Å": "1", "in_words": "One In lies between the sites, with 1 O at 1.96 Å, 1 O at 2.21 Å, 2 Al at 2.53 to 2.54 Å, 1 La at 2.57 Å and 1 La at 2.83 Å. One O lies between the sites, with 1 Al at 1.84 Å, 1 In at 1.96 Å, 1 La at 2.21 Å and 1 La at 2.45 Å. A site of O, which in the perfect crystal has 6 neighbours at a mean 2.42 Å, is empty, with 2 Al at 2.18 to 2.31 Å, 1 La at 2.51 Å, 1 La at 2.85 Å and 2 La at 3.25 to 3.38 Å from its middle. The host's other largest moves are O by 0.98 Å, La by 0.79 Å, O by 0.63 Å and O by 0.58 Å.", "nearest_atoms_Å": ["O 0.44 0.83 -0.55", "In 0.11 -0.64 0.71", "Al -0.19 1.87 0.83", "Al -0.37 -1.98 -1.40", "O 1.04 0.89 2.01", "La -0.39 1.42 -2.52", "O 1.09 2.93 0.15", "La 2.69 -0.11 -0.34", "La -3.06 -0.20 -0.15", "La -0.78 -2.19 2.55", "O 0.97 -2.89 -0.42", "O 2.71 4.66 -0.29"]}, "Bader_charges_and_volumes_in_r²SCAN": "In +0.75 e and 14.8 Å³; O -1.41 e and 10.2 Å³", "elastic_dipole_eV": {"r²SCAN": [39.1, 60.8, 41.3, -6.9, -7.5, 11.6], "HSE06": [39.2, 61.0, 41.0, -6.9, -8.0, 11.9], "PBEsol": [36.2, 55.6, 40.6, -6.0, -7.0, 10.3]}, "relaxation_volume_Å3": {"r²SCAN": 37.8, "HSE06": 37.8, "PBEsol": 36.3}, "relaxation_volume_with_the_Fermi_level_at_the_conduction_band_Å3": {"r²SCAN": 36.8, "HSE06": 36.3, "PBEsol": 35.1}}, "hop": {"largest_moves_between_its_ends": "In by (2.7, -0.4, 0.6) Å, La by (-1.1, -0.3, 0.4) Å and La by (0.8, -0.5, 0.7) Å", "barrier_eV": {"r²SCAN": 1.11, "HSE06": 1.08, "PBEsol": 0.97}, "migration_dipole_eV": {"r²SCAN": [1.3, 23.1, -2.4, -6.9, -7.5, 11.6], "HSE06": [1.9, 23.6, -3.9, -6.9, -8.0, 11.9], "PBEsol": [0.8, 20.2, -3.1, -6.0, -7.0, 10.3]}, "migration_volume_Å3": {"r²SCAN": 6.1, "HSE06": 6.0, "PBEsol": 5.1}, "slopes_of_the_barrier": {"meV_per_%_of_biaxial_strain": {"(0 0 1)": {"r²SCAN": -255, "HSE06": -273, "PBEsol": -224}}, "meV_per_%_of_strain_under_uniaxial_stress": {"[1 0 0]": {"r²SCAN": 67, "HSE06": 65, "PBEsol": 83}, "[1 1 0]": {"r²SCAN": -318, "HSE06": -328, "PBEsol": -298}, "[0 1 0]": {"r²SCAN": 79, "HSE06": 83, "PBEsol": 128}}}, "classical_rates_with_an_assumed_prefactor_of_1e13_per_s": {"at_400_°C": {"log10_of_hops_per_s": {"r²SCAN": 4.7, "HSE06": 4.9, "PBEsol": 5.7}, "factor_at_1_GPa_of_pressure": {"r²SCAN": 0.52, "HSE06": 0.53, "PBEsol": 0.58}, "range_of_the_methods_in_decades": 1.0}}}, "agreement_of_the_methods": "Each of the defect's volumes and slopes has 3 methods. Of the 9 that aren't close to zero, they agree on every sign, and their range is a median 9% of the largest size.", "series_in_r²SCAN": {"hydrostatic_pressure": {"volume_change_%": [-1.5, 0.0, 1.5], "pressure_GPa": [3.11, 0.0, -2.89], "lowest_form": {"mean_distance_from_In_to_its_4_nearest_O_Å": [2.145, 2.155, 2.165]}, "saddle": {"mean_distance_from_In_to_its_1_nearest_O_Å": [1.956, 1.963, 1.971]}, "barrier_eV": [1.222, 1.105, 0.993]}, "biaxial_strain_on_(0 0 1)": {"strain_%": [-2.0, -1.0, 0.0, 1.0, 2.0], "stress_GPa": [-9.87, -4.75, 0.0, 4.41, 8.51], "volume_change_per_unit_strain": 1.56, "lowest_form": {"mean_distance_from_In_to_its_4_nearest_O_Å": [null, 2.145, 2.155, 2.166, 2.179]}, "saddle": {"mean_distance_from_In_to_its_1_nearest_O_Å": [null, 1.956, 1.963, 1.968, 1.973]}, "barrier_eV": [null, 1.336, 1.105, 0.846, 0.588]}, "uniaxial_stress_along_[1 0 0]_unless_another_is_named": {"strain_%": [-1.0, 0.0, 1.0], "stress_GPa": [-2.92, 0.0, 3.09], "volume_change_per_unit_strain": 0.35, "lowest_form": {"direction": [null, null, "[0 1 0]"], "mean_distance_from_In_to_its_4_nearest_O_Å": [null, 2.155, 2.154]}, "saddle": {"mean_distance_from_In_to_its_1_nearest_O_Å": [null, 1.963, null]}, "barrier_eV": [null, 1.105, null]}}, "run_times": ["r²SCAN relaxation and search for lower states of the perfect supercell, in the DFT code (160 atoms): 339 s on 8 vCPUs (AMD EPYC).", "r²SCAN relaxation and search for lower states, in the DFT code (161 atoms): 253 s on 8 vCPUs (AMD EPYC 9755).", "r²SCAN relaxations and searches for lower states under strain of the perfect supercell, in the DFT code, 4 runs (160 atoms): 477 to 950 s each on 8 vCPUs (AMD EPYC).", "r²SCAN relaxations and searches for lower states under strain, in the DFT code (161 atoms): 3,421 s on 8 vCPUs (AMD EPYC 9755).", "r²SCAN saddle search and search for lower states, in the DFT code (161 atoms): 1,257 s on 8 vCPUs (AMD EPYC 9755).", "r²SCAN saddle searches and searches for lower states under strain, in the DFT code (161 atoms): 3,744 s on 8 vCPUs (AMD EPYC 9755).", "HSE06 relaxation and search for lower states of the perfect supercell, in the DFT code (160 atoms): 37 s on one H200.", "HSE06 relaxation and search for lower states, in the DFT code (161 atoms): 42 s on one H100.", "HSE06 saddle search and search for lower states, in the DFT code (161 atoms): 32 s on one H100.", "PBEsol relaxation and search for lower states of the perfect supercell, in the DFT code (160 atoms): 165 s on 8 vCPUs (AMD EPYC).", "PBEsol relaxation and search for lower states, in the DFT code (161 atoms): 190 s on 8 vCPUs (AMD EPYC 9755).", "PBEsol saddle search and search for lower states, in the DFT code (161 atoms): 305 s on 8 vCPUs (AMD EPYC 9755)."]}